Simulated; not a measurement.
{"subject": "Diffusion of one Rh adatom on Al(111)", "series": ["Adatoms on Al(111), in which the adatom changes", "Rh adatoms on metals' close-packed faces, in which the substrate's metal changes"], "substrate": "The cell has Al₆₄ and one adatom, in 11.28 × 11.28 Å at 60°, and is 22.4 Å high. It was cut from the fcc crystal (a = 3.990 Å in r²SCAN+rVV10), with close-packed rows along x, and its lowest 32 atoms are held. The clean slab was relaxed in each semilocal method, also from one random shake, which found nothing lower by over 0.02 eV. No other reconstruction was tried, whatever the real face does.", "method": {"r²SCAN+rVV10": "Plane-wave PAW in the DFT code, with a cutoff of 450 eV (the middle of a smooth one), 3 × 3 k-points centred on Γ, Gaussian smearing of 0.15 eV extrapolated to zero, and a dipole correction. Sites and saddles were run without spin, unless a test of each found a lower magnetic state. Each site and saddle is converged to 0.03 eV/Å on DFT's own forces, and each saddle's DFT curvature along its path is negative or nearly zero, unless a doubt says otherwise. Forces had an SCF tolerance of 1e-6 eV an atom, which is looser than the default. Each energy had the default, and the program's search for lower electronic states.", "PBEsol": "Converged in the same way at its own lattice constant (+0.6%), with a cutoff of 420 eV. Its points began at r²SCAN+rVV10's, and it had no search of its own for other sites or paths.", "RPBE": "Converged in the same way at its own lattice constant (+1.9%), with a cutoff of 420 eV. Its points began at r²SCAN+rVV10's, and it had no search of its own for other sites or paths.", "search": "The learned potential PET-MAD-S v1.6.0, corrected to this case's 23 r²SCAN+rVV10 points, proposed the structures. From 6 unlike places it found 3 sites and traced 4 paths between sites, and 6 exchanges with one surface atom, of which DFT followed the lowest if it came within about 0.6 eV of the hops. Every energy here is DFT's, but which sites a saddle joins, and the stability of each point in other directions, rest on that corrected potential.", "left_out": "The energies have no zero-point or thermal part, and no spin–orbit coupling. The cell is neutral, and the surface has no defects but those named."}, "known_errors": ["Against 87 measured barriers on flat faces, mostly of metals, r²SCAN+rVV10's median error is 26% (0.08 eV), more often too high than too low, which misses our mark of 20%. Between cases that share an adatom or a substrate and differ by over 0.1 eV, it has the right order in 169 of 186 pairs, with a mean error of 47% of the mean difference. The measurements have errors too, and those of different laboratories sometimes differ severalfold. On the 67 that all three have, the median errors are 25% in r²SCAN+rVV10, 26% in PBEsol and 19% in RPBE.", "Against 26 measured adsorption energies of metal atoms, nearly all on metals, r²SCAN+rVV10's median error is 26% (0.53 eV; always guessing the measured median gives 15%), and it binds too strongly in 21. That misses our mark of 10%.", "A harder search from other starts, begun on another potential, was made for 24 random cases of this sort. It changed none of 31 barriers by over 0.03 eV, and 2 more had a value in only one of the searches. Rearranged structures are only met by chance, and it met one over 0.1 eV below the usual search's lowest in 1 of those cases. In one its lowest site was 1.6 eV (20%) higher.", "In 15 random cases on flat metals, two more layers with a finer k-mesh and more vacuum changed barriers by a mean of 0.01 eV (2% of their mean size) and at most 0.03 eV, and adsorption energies by a mean of 0.04 eV (1% or less of their mean size) and at most 0.14 eV. In 1 case the larger cell gave no barrier. In one more the two cells' lowest sites were unlike structures, 2.8 eV apart.", "In 11 random cases on flat metals, a wider cell changed barriers by a mean of 0.01 eV (3% of their mean size) and at most 0.07 eV, and adsorption energies by a mean of 0.04 eV (1% of their mean size) and at most 0.11 eV. In one more the two cells' lowest sites were unlike structures, 1.1 eV apart."], "meanings": "An adsorption energy is from the clean slab and the free atom, and is negative where the atom binds. A barrier for hopping is the highest saddle on the lowest route that was found from the adatom's lowest site to a copy of it, less that site's energy. A structure counts as rearranged, and not as a site, if an atom of the slab has left its place, or if the adatom lies over 2 Å below where it would touch the slab from above (by covalent radii). In an exchange the adatom takes a surface atom's place, and that atom becomes the adatom. Its barrier also counts from the lowest site.", "energies_eV": {"barrier for hopping, in the easiest direction": {"r²SCAN+rVV10": 0.127, "PBEsol": 0.178, "RPBE": 0.125}, "barrier for exchange with a surface atom": {"r²SCAN+rVV10": 0.398, "PBEsol": 0.214, "RPBE": 0.262}, "adsorption energy": {"r²SCAN+rVV10": -5.529, "PBEsol": -6.436, "RPBE": -5.196}, "energy after an exchange, from the adatom's lowest site": {"r²SCAN+rVV10": -1.284}}, "agreement_between_methods": ["The barrier for hopping spans 0.053 eV among these 3 methods, or 37% of their mean size.", "The adsorption energy spans 1.240 eV among these 3 methods, or 22% of their mean size.", "Of the easiest hop and exchange, the easiest hop is lower in r²SCAN+rVV10, PBEsol and RPBE.", "They agree on the sign of each energy that more than one of them gives."], "rates_per_second": {"about": "At 25, 100, 250 and 400 °C, for crossing one copy of that saddle from the site that its barrier counts from, by transition-state theory with no tunnelling or recrossing. The prefactors haven't been checked against measurements, and an error of 0.1 eV in a barrier changes a rate 49-fold at 25 °C and 5.6-fold at 400 °C.", "hopping, in the easiest direction": {"prefactor": "6.2e12, 7.8e12, 1.1e13, 1.4e13 (assumed to be kT/h, so these rates may be tenfold off or more)", "note": "The barrier is under 3 kT from 250 °C in r²SCAN+rVV10 and RPBE. The motion is then no longer by separate hops, and the rate is only a scale.", "r²SCAN+rVV10": "4.4e10, 1.5e11, 6.5e11, 1.6e12", "PBEsol": "6.1e9, 3.1e10, 2.1e11, 6.5e11", "RPBE": "4.8e10, 1.6e11, 6.8e11, 1.6e12", "fastest_over_slowest": "7.9, 5.2, 3.2, 2.5"}, "exchange with a surface atom": {"prefactor": "6.2e12, 7.8e12, 1.1e13, 1.4e13 (assumed to be kT/h, so these rates may be tenfold off or more)", "r²SCAN+rVV10": "1.2e6, 3.3e7, 1.6e9, 1.5e10", "PBEsol": "1.5e9, 1.0e10, 9.5e10, 3.5e11", "RPBE": "2.3e8, 2.2e9, 3.3e10, 1.5e11", "fastest_over_slowest": "1.3e3, 3.1e2, 59, 24"}}, "routes_in_r²SCAN+rVV10": {"barrier for hopping, in the easiest direction": "Routes of this height span the whole plane. On the corrected potential one of them has 4 moves, of 0.7, 0.7, 0.9 and 0.9 Å, and advances by (2.8, 0.0) Å.", "barrier for exchange with a surface atom": "On the corrected potential the Al atom that is pushed out ends 2.2 Å from where the adatom was."}, "sites_and_saddles_in_r²SCAN+rVV10": {"lowest site": {"place": "a bridge", "nearest_neighbours_A": "2 Al at 2.28, 1 Al at 2.52, 1 Al at 2.58", "height_over_the_clean_slab's_outermost_atom_A": 1.45, "most_displaced_atom_of_the_slab": "Al, by 0.35 Å", "adatom's_Hirshfeld_moment_muB": 0.0, "change_in_the_work_function_eV": -0.03, "atoms_around_the_adatom_A": "Rh 0.00 0.00 0.00; Al -1.69 0.08 -1.54; Al 1.69 0.08 -1.53; Al 0.00 -2.19 -1.24; Al 0.00 2.30 -1.17; Al 0.00 -0.74 -3.77; Al -2.90 -2.42 -1.45; Al 2.90 -2.42 -1.45; Al -2.89 2.56 -1.45; Al 2.89 2.56 -1.45"}, "saddle of the hop": {"energy_over_the_lowest_site_eV": 0.127, "place": "0.2 Å from an fcc hollow (above no atom of the second layer)", "nearest_neighbours_A": "1 Al at 2.30, 1 Al at 2.31, 1 Al at 2.35", "height_over_the_clean_slab's_outermost_atom_A": 1.58, "most_displaced_atom_of_the_slab": "Al, by 0.14 Å", "adatom's_Hirshfeld_moment_muB": 0.0, "change_in_the_work_function_eV": -0.08, "adatom's_rough_share_of_the_motion_along_the_path": 0.49, "atoms_around_the_adatom_A": "Rh 0.00 0.00 0.00; Al 1.55 -0.66 -1.58; Al -1.55 -0.65 -1.57; Al 0.00 1.85 -1.45; Al 0.00 -3.01 -1.51; Al 2.85 1.84 -1.58; Al -2.86 1.84 -1.58; Al 0.00 -1.45 -3.88"}, "saddle of the exchange": {"energy_over_the_lowest_site_eV": 0.398, "nearest_neighbours_A": "1 Al at 2.27, 2 Al at 2.30, 1 Al at 2.49", "height_over_the_clean_slab's_outermost_atom_A": 0.95, "most_displaced_atom_of_the_slab": "Al, by 1.04 Å, with its neighbours 1 Rh at 2.27 Å", "adatom's_Hirshfeld_moment_muB": 0.0, "change_in_the_work_function_eV": 0.08, "adatom's_rough_share_of_the_motion_along_the_path": 0.08, "atoms_around_the_adatom_A": "Rh 0.00 0.00 0.00; Al 0.01 -2.26 -0.20; Al -1.78 1.20 -0.80; Al 1.79 1.20 -0.79; Al 0.01 -0.07 -2.49; Al -2.58 -1.46 -0.83; Al 2.61 -1.46 -0.83; Al 0.01 3.36 -0.91"}, "end of the exchange": {"energy_over_the_lowest_site_eV": -1.284, "nearest_neighbours_A": "1 Al at 2.41, 2 Al at 2.43, 2 Al at 2.45, 2 Al at 2.69, 1 Al at 2.71", "height_over_the_clean_slab's_outermost_atom_A": -0.47, "most_displaced_atom_of_the_slab": "Al, by 1.58 Å, with its neighbours 1 Rh at 2.41, 2 Al at 2.60 Å", "place": "in the place of the atom that it pushed out", "adatom's_Hirshfeld_moment_muB": 0.0, "change_in_the_work_function_eV": 0.0, "atoms_around_the_adatom_A": "Rh 0.00 0.00 0.00; Al -1.40 -0.81 1.78; Al 2.35 -0.35 0.52; Al 0.87 2.21 0.51; Al 0.81 -1.24 -1.95; Al -0.67 1.33 -1.95; Al 0.56 -2.59 0.46; Al -1.96 1.78 0.46; Al -1.97 -1.14 -1.48; Al 2.16 1.25 -1.82; Al -3.72 -0.47 0.65; Al -2.27 -2.99 0.65; Al -0.69 -3.64 -1.83; Al -3.49 1.23 -1.83"}, "other site 1": {"energy_over_the_lowest_site_eV": 0.122, "place": "an fcc hollow (above no atom of the second layer)", "nearest_neighbours_A": "3 Al at 2.32", "height_over_the_clean_slab's_outermost_atom_A": 1.59, "most_displaced_atom_of_the_slab": "Al, by 0.11 Å", "adatom's_Hirshfeld_moment_muB": 0.0, "change_in_the_work_function_eV": -0.09, "atoms_around_the_adatom_A": "Rh 0.00 0.00 0.00; Al -1.50 -0.87 -1.54; Al 1.50 -0.87 -1.54; Al 0.00 1.73 -1.54; Al -2.83 1.64 -1.57; Al 0.00 -3.27 -1.57; Al 2.84 1.64 -1.57"}}, "clean_surface": {"work_function_eV": {"r²SCAN+rVV10": 4.14, "PBEsol": 4.09, "RPBE": 3.94}}, "free_atom": {"moment_muB": {"r²SCAN+rVV10": 3.0, "PBEsol": 3.0, "RPBE": 3.0}}, "run_times": ["r²SCAN+rVV10 relaxation of a bulk metal in the DFT code (1 atoms): 7 s on 8 vCPUs (AMD EPYC).", "r²SCAN+rVV10 relaxation of a clean slab (64 atoms): 74 s on 16 vCPUs (AMD EPYC).", "search for sites and paths on the learned potential PET-MAD-S v1.6.0 (65 atoms): 241 s on 8 vCPUs (AMD EPYC).", "r²SCAN+rVV10 single points that steer the search in the DFT code, 5 runs (65 atoms): 45 to 189 s each on 16 vCPUs (AMD EPYC, Intel Xeon).", "search for sites and paths on the learned potential PET-MAD-S v1.6.0, corrected to the DFT points so far, 4 runs (65 atoms): 373 to 774 s each on 8 vCPUs (AMD EPYC, Intel Xeon).", "r²SCAN+rVV10 points that settle a minimum, and its search for lower states, in the DFT code, 3 runs (65 atoms): 174 to 421 s each on 16 vCPUs (AMD EPYC, Intel Xeon).", "r²SCAN+rVV10 points that settle a saddle, and its search for lower states, in the DFT code, 3 runs (65 atoms): 172 to 238 s each on 16 vCPUs (AMD EPYC, Intel Xeon).", "r²SCAN+rVV10 single point of a clean slab, with the search for lower states, in the DFT code (64 atoms): 85 s on 16 vCPUs (AMD EPYC).", "r²SCAN+rVV10 states of a free atom in the DFT code (1 atoms): 35 s on 8 vCPUs (AMD EPYC).", "PBEsol relaxation of a bulk metal in the DFT code (1 atoms): 5 s on 8 vCPUs (AMD EPYC).", "PBEsol relaxation of a clean slab, 2 runs (64 atoms): 7 to 40 s each on 16 vCPUs (AMD EPYC).", "PBEsol single point of a clean slab, with the search for lower states, in the DFT code (64 atoms): 60 s on 16 vCPUs (AMD EPYC).", "PBEsol states of a free atom in the DFT code (1 atoms): 15 s on 8 vCPUs (AMD EPYC).", "PBEsol points that settle a minimum, and its search for lower states, in the DFT code, 2 runs (65 atoms): 153 to 407 s each on 16 vCPUs (Intel Xeon).", "PBEsol points that settle a saddle, and its search for lower states, in the DFT code, 3 runs (65 atoms): 103 to 239 s each on 16 vCPUs (AMD EPYC, Intel Xeon).", "RPBE relaxation of a bulk metal in the DFT code (1 atoms): 6 s on 8 vCPUs (AMD EPYC).", "RPBE relaxation of a clean slab, 2 runs (64 atoms): 7 to 44 s each on 16 vCPUs (AMD EPYC).", "RPBE single point of a clean slab, with the search for lower states, in the DFT code (64 atoms): 57 s on 16 vCPUs (AMD EPYC).", "RPBE states of a free atom in the DFT code (1 atoms): 13 s on 8 vCPUs (AMD EPYC).", "RPBE points that settle a minimum, and its search for lower states, in the DFT code, 2 runs (65 atoms): 59 to 69 s each on 16 vCPUs (AMD EPYC).", "RPBE points that settle a saddle, and its search for lower states, in the DFT code, 3 runs (65 atoms): 109 to 569 s each on 16 vCPUs (Intel Xeon)."]}